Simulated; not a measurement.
{"title": "Ligand's swap with surface hydrogen, on Si(100)-(2×1), with one H on each dimer atom: SiH₂(NEt₂)₂ swaps NEt₂ for the hydrogen of Si–H", "sort": "ligand's swap with surface hydrogen", "process": "Steps of this sort occur in area-selective deposition. These molecules and this surface are one of many combinations that were calculated for comparison, and need not be a working process.", "equation": "Si–H* + SiH₂(NEt₂)₂ → Si–NEt₂* + SiH₃(NEt₂)", "notation": "A star marks what is bound to the surface. NEt₂ is diethylamido.", "surface": "Si(100)-(2×1), with one H on each dimer atom", "molecules": ["SiH₂(NEt₂)₂, bis(diethylamino)silane (BDEAS)"], "series": [{"series": "on several surfaces: SiH₂(NEt₂)₂ swaps NEt₂ for the hydrogen of X–H", "what_changes": "the surface", "here": "Si(100)-(2×1), with one H on each dimer atom"}, {"series": "on Si(100)-(2×1), with one H on each dimer atom: SiH₂L₂ swaps L for the hydrogen of Si–H", "what_changes": "the ligand L", "here": "NEt₂"}], "method": {"slab": "The slab was cut from the bulk crystal, with 7 atomic layers and an H-capped back. The lowest 2 layers and their H are held. The cell has r²SCAN+rVV10's own lattice constants. This is the flat monohydride, whereas a wafer that was last cleaned in HF is rougher and richer in H. For this record DFT relaxed all but the 32 held atoms of the slab's 80 (Si₅₆H₂₄), in a periodic cell of 10.87 by 10.87 Å at 90° (1.18 nm²) that is 30 Å high. Any DFT that went into making the slab beforehand, as for its lattice constants, was done in our DFT code, another plane-wave PAW code.", "dft": "Plane-wave PAW DFT in VASP 6.6.1, with a cutoff of 500 eV, a 2×2 mesh of k-points shifted from Γ by 0.5 and 0.5 of a step, Gaussian smearing of 0.01 eV and a dipole correction. Each gas is one molecule in a box, at the same cutoff. The PAW datasets are VASP's C_GW_new, H_GW, N_GW_new and Si, whose projectors are applied in real space on slabs. Structures were converged on r²SCAN+rVV10's own forces, to 0.03 eV/Å unless a doubt says otherwise, by our optimiser, in which a learned potential only chooses the next point. Each energy is then a single point from a fresh start, with its total moment held at a whole number. Where a closed shell on a slab had orbitals that polarise easily, or a narrow gap, a start with opposed moments was tried too, and a triplet if that won, if the gap was narrow or, in r²SCAN+rVV10, if one atom had filled and empty levels close together. A molecule with a small gap was tried at other total moments. Other methods began from r²SCAN+rVV10's moments, and on a slab kept an open shell's total. The lowest state is given, and that search can miss a lower one. The values in HSE06-D3(BJ), rev-vdW-DF2 and RPBE are such single points on r²SCAN+rVV10's structures, and not those methods' own minima or saddles. RPBE has no dispersion term, so can put a state that dispersion binds, as it does a large adsorbed molecule, far too high. Short launches in RPBE start each run, seed its spins, and print the charges of r²SCAN+rVV10's orbitals, which they then hold still. Their energies and forces, of which VASP can warn, aren't used.", "search": "Paths were searched with the potential PET-MAD (PET-MAD-S 1.6, learned from r²SCAN without spin), with D3(BJ) added. From 2 choices of reacting atoms it relaxed 224 poses with the bonds half made, tried to climb from 32 of them to saddles, and drove the bonds from 20 other starts, and found 22 paths, repeats included. A second learned potential made 169 further searches for saddles and relaxed 200 poses of the adsorbed gas. The path that is given began as the second potential's proposal. 8 of the lowest paths were then tried in DFT. The record gives one that runs downhill from the gas if there is one, and otherwise the lowest, preferring those without side reactions. Each saddle has a negative curvature in DFT, and was followed down on both sides. A lower path, or another reaction altogether, may exist. Any barrier between the gas and the path's start wasn't searched for in DFT.", "clusters": "A value “on a cluster” is the slab's in HSE06-D3(BJ), plus the named method's less HSE06-D3(BJ)'s on C8H32N2Si5, which is cut from each structure around the reacting atoms, with H on its 8 cut bonds. A gas is its own cluster. Those runs are PySCF's, all-electron and scalar-relativistic (X2C), with density fitting and no counterpoise correction. The functionals are in x2c-TZVPPall with added diffuse functions, and the VV10 and rVV10 terms are evaluated on densities that were converged without them. Whatever the cluster leaves out, such as most of a molecule's binding by dispersion, stays the hybrid's. As a test of the cut, the change from r²SCAN+rVV10 to HSE06-D3(BJ) in the barrier differs by 0.08 eV between cluster and slab, or 7% of that value. In six other cases, ωB97M-V's values on a cluster lay a mean 0.07 eV (6%) from its values on the whole slab in our DFT code, mostly binding more, and 0.19 eV (25%) for one adsorption.", "zero_point_terms": "They are harmonic, from the vibrations of 17 atoms at and around the reacting bonds, with all the others held. Each is for r²SCAN+rVV10's own states, and needn't suit a method whose value is between others. None is given for a value whose free molecule isn't wholly among those atoms. DFT's are from central differences of 0.03 Å, which soften the turning of an X–H, so that a free H₂'s or HF's reads up to about 200i cm⁻¹. "}, "known_errors": ["This sort of step hasn't been checked against measurements. Where 17 of our saddles' energies from the gas were set against experiments, mostly for small molecules on silicon and metals, r²SCAN+rVV10 was off by 0.38 eV on average (70% of their mean size), and too low in 16. On the same structures the error was 0.30 eV (55%) in rev-vdW-DF2, 0.28 eV (51%) in RPBE. These checks, and any counts of repeated searches, are from calculations in our DFT code, another code. On our DFT code's structures for 81 cases, VASP's barriers and energies differed from that code's by a mean 0.016 eV in r²SCAN+rVV10 (1.4% of their mean size), by 0.009 eV or less in HSE06-D3(BJ) and RPBE (under 1%), and by 0.031 eV in rev-vdW-DF2 (3%). In the 38 quickest of 64 cases that were repeated whole, r²SCAN+rVV10's values differed by a median 0.013 eV (1%). But three of those searches ended with another path or site, and had values up to fourfold, or 1.5 eV, apart.", "In 97 random steps of this kind, searched with one potential, a second search with twice the tries found a path more than 0.1 eV lower, or one with no barrier, in 16, where barriers averaged 0.9 eV. Three slower ones hadn't ended, and neither search can find a mechanism that wasn't among its routes.", "In our DFT code, a finer k-mesh moved barriers and reaction energies by under 0.01 eV on average (under 1%), and by 0.17 eV at most.", "Energies are electronic ones, extrapolated to no smearing, with no zero-point, thermal or entropy terms and no spin–orbit coupling. They hold for this slab and coverage, and the slab's size wasn't varied for this case."], "doubts": ["Some of these results are doubtful; see the notes after them."], "reacting_bonds": {"site_and_mechanism": "at a SiH bonded to three Si", "bonds_to_form": ["Si55–N86", "Si81–H79"], "bonds_to_break": ["Si55–H79"], "bonds_free_to_break_or_stay": ["Si81–N86"]}, "outcome": "One saddle was found on the path.", "values": [{"quantity": "barrier", "definition": "The energy of the saddle less that of the adsorbed complex. The path itself starts 0.10 eV above the latter, and no barrier between those two was calculated.", "eV": {"r²SCAN+rVV10": 1.25, "HSE06-D3(BJ)": 1.18, "rev-vdW-DF2": 1.19, "RPBE": 2.02, "ωB97M-V on a cluster": 1.25}, "agreement": "The slab's 3 methods with dispersion span 0.07 eV, or 6% of r²SCAN+rVV10's value.", "zero_point_term_to_add_eV": {"r²SCAN+rVV10": 0.0}}, {"quantity": "saddle's energy from the gas", "definition": "The energy of the saddle less that of the reactants apart. It's negative where the saddle lies below the gas's level.", "eV": {"r²SCAN+rVV10": 0.61, "HSE06-D3(BJ)": 0.4, "rev-vdW-DF2": 0.51, "RPBE": 2.52, "ωB97M-V on a cluster": 0.5}, "agreement": "The slab's 3 methods with dispersion agree on the sign, and span 0.21 eV, or 34% of r²SCAN+rVV10's value. RPBE, without dispersion, has the same sign as r²SCAN+rVV10."}, {"quantity": "reverse barrier", "definition": "The energy of the saddle less that of the path's end.", "eV": {"r²SCAN+rVV10": 0.99, "HSE06-D3(BJ)": 0.96, "rev-vdW-DF2": 0.98, "RPBE": 1.73, "ωB97M-V on a cluster": 1.01}, "agreement": "The slab's 3 methods with dispersion span 0.03 eV, or 3% of r²SCAN+rVV10's value.", "zero_point_term_to_add_eV": {"r²SCAN+rVV10": 0.02}}, {"quantity": "largest rise", "definition": "Each method's own largest rise from one state to a later one, between the reactants and the products, among the states that it calculated. In r²SCAN+rVV10 it's from the adsorbed complex to the saddle.", "eV": {"r²SCAN+rVV10": 1.25, "HSE06-D3(BJ)": 1.18, "rev-vdW-DF2": 1.19, "RPBE": 2.52, "ωB97M-V on a cluster": 1.25}, "agreement": "The slab's 3 methods with dispersion span 0.07 eV, or 6% of r²SCAN+rVV10's value.", "zero_point_term_to_add_eV": {"r²SCAN+rVV10": 0.0}}, {"quantity": "adsorption energy", "definition": "The energy of the adsorbed complex less that of the reactants apart. It's negative where the gas binds, before it reacts. Only places near the reacting sites were searched.", "eV": {"r²SCAN+rVV10": -0.64, "HSE06-D3(BJ)": -0.77, "rev-vdW-DF2": -0.68, "RPBE": 0.5, "ωB97M-V on a cluster": -0.75}, "agreement": "The slab's 3 methods with dispersion agree on the sign, and span 0.13 eV, or 20% of r²SCAN+rVV10's value. RPBE, without dispersion, has the opposite sign to r²SCAN+rVV10."}, {"quantity": "reaction energy", "definition": "The energy of the products apart less that of the reactants apart. It's negative where the step releases energy. The surface after was relaxed from this path's end, and may not be in its lowest form.", "eV": {"r²SCAN+rVV10": 0.09, "HSE06-D3(BJ)": 0.03, "rev-vdW-DF2": 0.04, "RPBE": 0.54, "ωB97M-V on a cluster": 0.05}, "agreement": "The slab's 3 methods with dispersion agree on the sign, and span 0.06 eV. RPBE, without dispersion, has the same sign as r²SCAN+rVV10."}, {"quantity": "reaction energy before anything leaves", "definition": "The energy of the path's end less that of the reactants apart.", "eV": {"r²SCAN+rVV10": -0.38, "HSE06-D3(BJ)": -0.55, "rev-vdW-DF2": -0.46, "RPBE": 0.79, "ωB97M-V on a cluster": -0.52}, "agreement": "The slab's 3 methods with dispersion agree on the sign, and span 0.17 eV, or 45% of r²SCAN+rVV10's value. RPBE, without dispersion, has the opposite sign to r²SCAN+rVV10."}, {"quantity": "desorption energy of what leaves", "definition": "The energy of the products apart less that of the path's end. It includes the surface's relaxation afterwards, and no barrier to it was searched for.", "eV": {"r²SCAN+rVV10": 0.47, "HSE06-D3(BJ)": 0.58, "rev-vdW-DF2": 0.51, "RPBE": -0.25, "ωB97M-V on a cluster": 0.57}, "agreement": "The slab's 3 methods with dispersion agree on the sign, and span 0.11 eV, or 23% of r²SCAN+rVV10's value. RPBE, without dispersion, has the opposite sign to r²SCAN+rVV10."}], "rate_constants": {"about": "log₁₀ of rates in s⁻¹ over one saddle at one site, by harmonic transition-state theory. Each takes its method's energies, and r²SCAN+rVV10's quantum vibrations of the atoms that the zero-point terms cover, with those under 50 cm⁻¹ raised to that. The spread is that of the methods with dispersion. It isn't the whole error, since tunnelling, other paths, anharmonic motion and the other atoms' entropy are left out. None is given where a barrier is too low for the theory, or from a molecule that the method binds by under 3kT. They haven't been checked against measurements, and aren't rates of growth or etching.", "tables": [{"of": "From the adsorbed complex over the saddle. The molecule can desorb instead, so this doesn't rank gases by how readily they react.", "rates": [{"celsius": 100, "log10_per_second": {"r²SCAN+rVV10": -4.8, "HSE06-D3(BJ)": -3.8, "rev-vdW-DF2": -3.9, "RPBE": null, "ωB97M-V on a cluster": -4.7}, "spread_in_decades": 1.0}, {"celsius": 200, "log10_per_second": {"r²SCAN+rVV10": -1.3, "HSE06-D3(BJ)": -0.4, "rev-vdW-DF2": -0.6, "RPBE": null, "ωB97M-V on a cluster": -1.2}, "spread_in_decades": 0.9}, {"celsius": 300, "log10_per_second": {"r²SCAN+rVV10": 1.0, "HSE06-D3(BJ)": 1.7, "rev-vdW-DF2": 1.6, "RPBE": null, "ωB97M-V on a cluster": 1.1}, "spread_in_decades": 0.7}, {"celsius": 400, "log10_per_second": {"r²SCAN+rVV10": 2.7, "HSE06-D3(BJ)": 3.2, "rev-vdW-DF2": 3.1, "RPBE": null, "ωB97M-V on a cluster": 2.7}, "spread_in_decades": 0.5}]}, {"of": "Backwards from the path's end over the saddle. The molecule can desorb instead, so this doesn't rank gases by how readily they react.", "rates": [{"celsius": 100, "log10_per_second": {"r²SCAN+rVV10": -2.1, "HSE06-D3(BJ)": -1.7, "rev-vdW-DF2": -1.9, "RPBE": null, "ωB97M-V on a cluster": -2.4}, "spread_in_decades": 0.7}, {"celsius": 200, "log10_per_second": {"r²SCAN+rVV10": 0.7, "HSE06-D3(BJ)": 1.0, "rev-vdW-DF2": 0.8, "RPBE": null, "ωB97M-V on a cluster": 0.4}, "spread_in_decades": 0.6}, {"celsius": 300, "log10_per_second": {"r²SCAN+rVV10": 2.5, "HSE06-D3(BJ)": 2.8, "rev-vdW-DF2": 2.6, "RPBE": null, "ωB97M-V on a cluster": 2.3}, "spread_in_decades": 0.5}, {"celsius": 400, "log10_per_second": {"r²SCAN+rVV10": 3.8, "HSE06-D3(BJ)": 4.0, "rev-vdW-DF2": 3.9, "RPBE": null, "ωB97M-V on a cluster": 3.6}, "spread_in_decades": 0.4}]}]}, "notes": ["Where two minima follow each other on the path, the saddle between them wasn't located. They can differ in conformation or in bonding.", "A separate search over sites and conformers found no product of this equation alone that lies more than 0.05 eV below this path's.", "HSE06-D3(BJ)'s exact exchange is on VASP's coarser grid (PRECFOCK = Fast). "], "states": {"about": "All of these are r²SCAN+rVV10's, unless a key names another method. An atom's number is its place in the cell, and a bonded neighbour is any atom within about 1.3 times the sum of the covalent radii, which at a saddle can be a mere contact. Energies count from the surface before the step, with any arriving gas far away. An imaginary wavenumber is from DFT's curvature along a direction that the optimiser's model gave, so its size is roughly a lower limit. Stiff vibrations are the harmonic ones above 1300 cm⁻¹, of the atoms around the reacting bonds alone. A slab's gap and edges are those of the whole thin slab at its k-points, surface states and underside included, so they aren't the material's own. Those points omit Γ, so they can overstate even the slab's gap, and serve only to compare states. Where a molecule has no bound empty level, its LUMO is a state of its box. The dipole is the whole cell's, and is positive where its positive end is on top. Bader's charges are left out where their basins were doubtful, and on a slab with covalent bonds between like atoms, where their signs can mislead. Hirshfeld's are on another scale, and are usually several times smaller. ", "in_order": [{"state": "the surface before the step", "is": "a minimum", "lengths_Å": {"Si55–H79": 1.49}, "stiff_vibrations_per_cm": [2152, 2159], "bonded_neighbours_Å": {"Si55": "H79 1.49, Si47 2.35, Si42 2.36, Si54 2.41", "H79": "Si55 1.49"}, "hirshfeld_charges_e": {"Si55": 0.07, "H79": -0.07}, "gap_eV": {"r²SCAN+rVV10": 1.69, "HSE06-D3(BJ)": 2.12}, "band_edges_from_the_vacuum_eV": {"r²SCAN+rVV10": {"highest_filled": -5.26, "lowest_empty": -3.56}, "HSE06-D3(BJ)": {"highest_filled": -5.5, "lowest_empty": -3.38}}, "dipole_e_Å": 0.04}, {"state": "the arriving gas", "is": "a molecule of SiC₈H₂₂N₂", "lengths_Å": {"Si81–N86": 1.71}, "bonded_neighbours_Å": {"Si81": "H82 1.49, H83 1.49, N86 1.71, N101 1.71", "N86": "C87 1.46, C85 1.46, Si81 1.71"}, "hirshfeld_charges_e": {"Si81": 0.37, "N86": -0.18}, "homo_lumo_gap_eV": {"r²SCAN+rVV10": 4.8, "HSE06-D3(BJ)": 5.16}}, {"state": "the adsorbed complex", "is": "a minimum off the path, the lowest that was found with the gas whole, which may lie at another site", "energy_eV": -0.64, "lengths_Å": {"Si81–N86": 1.72, "N86–H76": 2.61, "C85–H76": 2.68}, "bonded_neighbours_Å": {"H76": "Si52 1.49", "Si81": "H82 1.49, H83 1.50, N101 1.71, N86 1.72", "C85": "H92 1.10, H93 1.10, N86 1.46, C84 1.53", "N86": "C85 1.46, C87 1.46, Si81 1.72"}, "hirshfeld_charges_e": {"H76": -0.06, "Si81": 0.37, "C85": -0.02, "N86": -0.17}, "gap_eV": {"r²SCAN+rVV10": 1.69, "HSE06-D3(BJ)": 2.12}, "dipole_e_Å": 0.16}, {"state": "the path's start", "is": "a minimum", "energy_eV": -0.55, "lengths_Å": {"Si55–N86": 4.04, "Si81–H79": 3.19, "Si55–H79": 1.49, "Si81–N86": 1.72}}, {"state": "intermediate 1", "is": "a minimum", "energy_eV": 0.56, "lengths_Å": {"Si55–N86": 1.97, "Si81–H79": 1.85, "Si55–H79": 1.64, "Si81–N86": 1.89}}, {"state": "the saddle", "is": "a saddle", "energy_eV": 0.61, "lengths_Å": {"Si55–N86": 1.89, "Si81–H79": 1.63, "Si55–H79": 2.05, "Si81–N86": 1.94}, "angles_deg": {"H79–Si55–N86": 76, "Si81–N86–Si55": 97, "Si55–H79–Si81": 101, "N86–Si81–H79": 85}, "bonded_neighbours_Å": {"Si55": "N86 1.89, Si47 2.36, Si42 2.36, Si54 2.50", "H79": "Si81 1.63", "Si81": "H82 1.51, H83 1.52, H79 1.63, N101 1.76, N86 1.94", "N86": "C85 1.50, C87 1.50, Si55 1.89, Si81 1.94"}, "hirshfeld_charges_e": {"Si55": 0.15, "H79": -0.12, "Si81": 0.26, "N86": -0.09}, "gap_eV": {"r²SCAN+rVV10": 1.67, "HSE06-D3(BJ)": 2.1}, "dipole_e_Å": 0.48}, {"state": "intermediate 2", "is": "a minimum", "energy_eV": 0.48, "lengths_Å": {"Si55–N86": 1.85, "Si81–H79": 1.54, "Si55–H79": 2.9, "Si81–N86": 2.07}}, {"state": "the path's end", "is": "a minimum", "energy_eV": -0.38, "lengths_Å": {"Si55–N86": 1.72, "Si81–H79": 1.49, "Si55–H79": 6.64, "Si81–N86": 6.63}, "bonded_neighbours_Å": {"Si55": "N86 1.72, Si47 2.35, Si42 2.38, Si54 2.44", "H79": "Si81 1.49", "Si81": "H82 1.48, H79 1.49, H83 1.49, N101 1.71", "N86": "C85 1.46, C87 1.46, Si55 1.72"}, "hirshfeld_charges_e": {"Si55": 0.15, "H79": -0.09, "Si81": 0.33, "N86": -0.17}, "gap_eV": {"r²SCAN+rVV10": 1.62, "HSE06-D3(BJ)": 2.07}, "dipole_e_Å": 0.28}, {"state": "the surface after the step", "is": "a minimum", "lengths_Å": {"Si55–N86": 1.72}, "bonded_neighbours_Å": {"Si55": "N86 1.72, Si47 2.35, Si42 2.38, Si54 2.44", "N86": "C85 1.46, C87 1.46, Si55 1.72"}, "hirshfeld_charges_e": {"Si55": 0.15, "N86": -0.17}, "gap_eV": {"r²SCAN+rVV10": 1.61, "HSE06-D3(BJ)": 2.07}, "band_edges_from_the_vacuum_eV": {"r²SCAN+rVV10": {"highest_filled": -4.83, "lowest_empty": -3.22}, "HSE06-D3(BJ)": {"highest_filled": -5.14, "lowest_empty": -3.07}}, "dipole_e_Å": 0.28}, {"state": "the leaving gas", "is": "a molecule of SiC₄H₁₃N", "lengths_Å": {"Si81–H79": 1.48}, "stiff_vibrations_per_cm": [2150, 2205, 2224], "bonded_neighbours_Å": {"H79": "Si81 1.48", "Si81": "H79 1.48, H83 1.48, H82 1.49, N101 1.72"}, "hirshfeld_charges_e": {"H79": -0.08, "Si81": 0.33}, "homo_lumo_gap_eV": {"r²SCAN+rVV10": 5.04, "HSE06-D3(BJ)": 5.42}}]}, "structures": {"about": "Positions in Å of the reacting groups and the atoms that hold them, with the vacuum along +z. The slab is periodic in its plane, so two bonded atoms may be printed a cell apart. The minima and saddles are r²SCAN+rVV10's.", "the path's start": "Si42 6.87 9.44 13.74; Si47 9.59 12.15 13.71; Si54 10.36 8.67 14.94; Si55 8.66 10.38 14.94; H79 8.30 10.81 16.32; Si81 5.85 10.87 18.36; H82 5.98 12.31 18.69; H83 5.60 10.60 16.91; C84 9.50 11.49 19.05; C85 8.29 10.85 19.71; N86 7.38 10.21 18.76; C87 7.81 8.90 18.29; C88 7.40 7.74 19.20; H89 10.06 10.76 18.45; H90 9.18 12.30 18.38; H91 10.18 11.91 19.79; H92 8.62 10.12 20.47; H93 7.73 11.62 20.26; H94 7.39 8.74 17.29; H95 8.90 8.90 18.16; H96 6.31 7.67 19.27; H97 7.80 7.87 20.21; H98 7.78 6.79 18.80; C99 2.10 9.46 18.83; C100 3.59 9.24 18.60; N101 4.43 10.30 19.14; C102 4.27 10.57 20.57; C103 4.66 9.42 21.48; H104 1.80 10.45 18.49; H105 1.83 9.36 19.89; H106 1.52 8.71 18.28; H107 3.87 8.25 18.99; H108 3.78 9.20 17.52; H109 4.89 11.45 20.81; H110 3.24 10.87 20.78; H111 4.04 8.53 21.30; H112 5.71 9.13 21.33; H113 4.53 9.70 22.53", "the saddle": "Si42 6.86 9.43 13.77; Si47 9.61 12.17 13.76; Si54 10.34 8.66 14.93; Si55 8.60 10.45 15.02; H79 7.14 11.89 15.13; Si81 6.78 11.85 16.72; H82 7.56 13.14 16.81; H83 5.78 10.77 16.33; C84 10.69 10.69 17.83; C85 9.38 11.42 17.61; N86 8.31 10.67 16.87; C87 8.01 9.35 17.52; C88 7.79 9.39 19.02; H89 10.57 9.75 18.37; H90 11.20 10.48 16.89; H91 11.34 11.34 18.41; H92 8.94 11.71 18.57; H93 9.55 12.34 17.06; H94 7.10 8.97 17.03; H95 8.82 8.65 17.28; H96 7.02 10.12 19.29; H97 8.70 9.63 19.57; H98 7.46 8.40 19.34; C99 3.54 12.20 18.89; C100 4.82 11.39 18.71; N101 5.96 12.17 18.24; C102 6.28 13.32 19.07; C103 6.71 12.97 20.49; H104 3.28 12.75 17.98; H105 3.61 12.91 19.72; H106 2.71 11.52 19.12; H107 5.05 10.88 19.65; H108 4.64 10.60 17.97; H109 7.09 13.87 18.57; H110 5.43 14.01 19.11; H111 5.91 12.47 21.05; H112 7.58 12.31 20.49; H113 6.98 13.88 21.04", "the path's end": "Si42 6.88 9.45 13.74; Si47 9.60 12.17 13.72; Si54 10.34 8.69 14.96; Si55 8.64 10.44 15.00; H79 2.85 13.75 17.71; Si81 3.22 14.74 18.76; H82 4.55 15.32 18.46; H83 3.31 13.96 20.03; C84 9.03 12.56 18.32; C85 8.24 12.35 17.03; N86 8.21 10.97 16.58; C87 7.58 10.01 17.49; C88 6.12 10.34 17.80; H89 8.58 12.04 19.16; H90 10.06 12.19 18.20; H91 9.07 13.62 18.57; H92 7.21 12.73 17.18; H93 8.67 12.96 16.24; H94 7.64 9.02 17.03; H95 8.15 9.94 18.43; H96 5.55 10.46 16.87; H97 6.03 11.27 18.37; H98 5.67 9.54 18.38; C99 -0.23 16.29 17.93; C100 0.68 15.68 18.99; N101 2.09 16.01 18.83; C102 2.44 17.43 18.80; C103 2.12 18.17 20.09; H104 0.11 16.03 16.93; H105 -0.26 17.38 18.00; H106 -1.25 15.93 18.06; H107 0.32 15.97 19.99; H108 0.58 14.59 18.95; H109 3.51 17.50 18.59; H110 1.94 17.92 17.95; H111 1.04 18.17 20.29; H112 2.63 17.72 20.94; H113 2.43 19.22 20.01"}, "notes_on_the_results": {"doubts": ["Intermediate 1 lies 1.11 eV above the path's start. No path up to it was converged, so a higher saddle may lie there.", "Another proposed path, which might be lower, came to nothing in DFT. The path has a hump, at which no saddle was found.", "In the saddle the molecule comes within 2.4 Å of its periodic image, so the values are those of a crowded layer."]}, "run_times": ["search for the step's paths with the learned potential PET-MAD and D3(BJ) (113 atoms): 3,679 s on 16 vCPUs (Intel Xeon).", "first guesses at the step's saddles with the learned potential PET-MAD and D3(BJ) (113 atoms): 664 s on 16 vCPUs (AMD EPYC).", "searches for saddles and their ends with a learned potential, and not DFT, 3 runs (113 atoms): 34 to 589 s each on one shared H100.", "relaxations with a learned potential, and not DFT, 2 runs (94 to 113 atoms): 24 to 37 s each on one shared H100.", "checks of the proposed structures with the learned potential PET-MAD and D3(BJ), 2 runs (113 atoms): 92 to 298 s each on 8 vCPUs (AMD EPYC).", "search for the lowest product with the learned potential PET-MAD and D3(BJ) (113 atoms): 396 s on 16 vCPUs (Intel Xeon).", "single points of a molecule or a capped cluster in HSE06-D3(BJ), ωB97M-V, r²SCAN+rVV10, in a triple-zeta basis, in PySCF, 3 runs (14 to 28 atoms): 55 to 397 s each on 8 vCPUs (AMD EPYC).", "single points of a molecule or a capped cluster in HSE06-D3(BJ), ωB97M-V, r²SCAN+rVV10, in a triple-zeta basis, in PySCF, 4 runs (33 to 47 atoms): 239 to 729 s each on 16 vCPUs (AMD EPYC, Intel Xeon)."]}